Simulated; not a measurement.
{"formula": "ZrNi", "space_group": "Cmcm", "property": "relaxed structure and ground state", "method": {"name": "AM05", "program": "VASP 6.6.1", "in_general": "The crystal is relaxed with density functional theory in VASP, a plane-wave PAW code, using AM05, a GGA functional, with spin. DFT starts from a learned potential's guess (PET-MAD or PET-OMat) where that lies near the starting structure, and from the starting structure too where the guess goes far. A few collinear magnetic orders are tried wherever a moment survives, and the relaxation keeps the starting symmetry unless such an order lowers it. All this is at 0 K, for perfectly ordered crystals, without zero-point energy, spin–orbit coupling, a Hubbard U or long-range dispersion forces. VASP gives the energies, forces and stresses, and our own optimiser moves the atoms and the cell, with the stress corrected for the finite cutoff."}, "values": {"volume_Å3_per_atom": 16.15, "density_g_per_cm3": 7.71, "band_gap_eV": 0.0, "magnetic_order": "none"}, "structure": {"cell": {"a": 3.252, "b": 9.876, "c": 4.024}, "sites": [["Zr", "4c", 0, 0.1391, 0.25], ["Ni", "4c", 0, 0.4176, 0.25]], "relaxed_in": "AM05", "starting_structure": "a measured one from the Crystallography Open Database", "before_relaxation": {"space_group": "Cmcm", "cell": {"a": 3.268, "b": 9.937, "c": 4.101}, "sites": [["Zr", "4c", 0, 0.1391, 0.25], ["Ni", "4c", 0, 0.4183, 0.25]]}}, "measured": ["Measured at an unlisted temperature: a = 3.268 Å, b = 9.937 Å and c = 4.101 Å (Kirkpatrick et al., Acta Crystallographica 15, 252, 1962; COD 2310219). The relaxed volume is 3.0% smaller. In the measured cell, the relaxed fractional coordinates put every atom within 0.01 Å of its measured place."], "notes_on_the_results": {"notes": ["Relaxed ZrNi: space group Cmcm, 4 atoms in the primitive cell, 16.15 Å³ per atom, 7.71 g/cm³", "Neighbours: Zr has 7 Ni (4 at 2.65, 2 at 2.73 and 1 at 2.75 Å) and 8 Zr (2 at 3.25, 4 at 3.39 and 2 at 3.41 Å). Ni has 2 Ni at 2.59 Å and 7 Zr (4 at 2.65, 2 at 2.73 and 1 at 2.75 Å).", "Elemental Zr couldn't be calculated in AM05, so there is no formation energy.", "Magnetism: no moments. No lower state came from starting with parallel spins.", "Band gap (AM05): none, so it is a metal. The density of states at the Fermi level, averaged over about 0.1 eV, is 0.66 per eV per atom."]}, "run_times": {"this_calculation": ["VASP, AM05 single point, 3 runs (4 atoms, light settings): from 20 s (420 k-points) to 7.0 min (420 k-points, spin-polarised) on 16 vCPUs (Intel Xeon), summing to 7.7 min.", "The learned potential PET-OMat, finite-difference Hessian to precondition DFT's relaxation, 2 runs (4 atoms): 11 to 12 s each on 4 vCPUs (Intel Xeon).", "VASP, AM05 relaxation, 2 runs (4 atoms): 3.7 min (270 k-points, 6 steps) and 9.0 min (1,728 k-points, 7 steps) on 16 vCPUs (AMD EPYC).", "VASP, AM05 single point, with its SCF unconverged (4 atoms, 420 k-points, spin-polarised, light settings): 14 min on 16 vCPUs (AMD EPYC).", "VASP, check of an input that wasn't run, unfinished: 2 s on 16 vCPUs (Intel Xeon).", "VASP, AM05 single point with band energies (4 atoms, 672 k-points, bands at 301 k-points): 68 s on 16 vCPUs (Intel Xeon).", "Together these used 9.5 vCPU-hours."]}}